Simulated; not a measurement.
{"formula": "BaBiBS4", "space_group": "C2/m", "property": "point defect", "of": {"defect": "Pb on Bi's site"}, "method": {"name": "HSE06 supercell at one k-point, with the atoms held where r²SCAN left them after a search in PBEsol, and corrected for its size", "program": "VASP 6.6.1, with our DFT code for the band gap and the permittivities, and pydefect 0.10.1 for the correction", "known_error": "Only two deep acceptors' levels were checked, which were 0.06 and 0.13 eV deeper than measured."}, "notes": ["Spin–orbit coupling is left out, and could move a level in the 6p shell of Pb by half an eV or more, though hardly one in its 6s shell.", "Only the nearest neighbours are listed, so longer bonds may be left out.", "In such a compound of Bi, HSE06's gap may be too wide as well as too narrow, and the levels' depths err with it.", "The remaining notes are on the crystal's structure and ground state.", "Without spin–orbit coupling, the gap in r²SCAN of a compound of Pb, Bi or Po can be far wider than the real one, as it is in PbTe and Bi₂Te₃.", "With spin–orbit coupling a gap in r²SCAN is usually too narrow, so it needn't be nearer the real one than the gap without."], "structure": {"cell": {"a": 15.173, "b": 6.269, "c": 7.676, "beta": 101.29}, "sites": [["Ba", "4i", 0.1805, 0, 0.1905], ["Bi", "4i", 0.4515, 0, 0.2419], ["B", "4i", 0.1041, 0, 0.656], ["S", "4i", 0.0348, 0, 0.82], ["S", "4i", 0.3397, 0, 0.9546], ["S", "8j", 0.1395, 0.2477, 0.5708]], "relaxed_in": "r²SCAN", "starting_structure": "a measured one from the Crystallography Open Database"}, "values": {"host_band_gap_eV": 2.79, "stable_charges": [1, -1], "transition_levels": [{"charges": "+1/-1", "above_valence_band_eV": 1.06, "below_conduction_band_eV": 1.73}]}, "ground_state": {"method": "r²SCAN", "program": "our DFT code", "energy_above_hull_meV_per_atom": 0, "magnetic_order": "none"}, "notes_on_the_results": {"notes": ["Charges from +1 to −1 were calculated, in a supercell of 56 atoms whose images lie 9.9 Å apart. There, at one mean-value k-point, away from Γ, VASP relaxed eleven defect structures with PBEsol, and then, with r²SCAN, the best at each charge that the defect held. A relaxation stops, often at its first step in the second functional, once it is predicted to gain under 4 meV more in the first or 8 meV in the second, and that gain is counted. One that runs out of steps may have up to 50 meV left. The size correction (after Kumagai and Oba) uses a static permittivity taken as 8 to over 200 by axis. In our DFT code's perturbation theory with r²SCAN a polar vibration is too near zero in frequency to fix the permittivity, and that vibration is taken as real and very soft.", "VASP then ran HSE06 on four of the defect's structures and on the perfect cell, with the atoms held. Those are the states that were stable in r²SCAN or might become so, and the hybrid hasn't tested any other charge. The valence-band top is the perfect cell's highest level, moved by r²SCAN's step from its k-point to the true top, and the gap of 2.8 eV is HSE06's by our DFT code. These values leave out spin–orbit coupling, which narrows the ground state's gap by 0.31 eV.", "As the Fermi level rises through the gap, the defect's charge goes from +1 to −1. (+1/−1) lies 1.06 eV above the valence-band top and 1.73 eV below the conduction-band bottom. It takes more than one electron at once (negative U), and there the charge 0 lies 0.66 eV higher.", "Counting from the valence-band top, the study from r²SCAN's energies, in the same gap, has (+1/−1) at 0.90 eV.", "At a charge of −1, it has 4 S at 2.64 to 3.21 Å, where Bi had 4 S at 2.51 to 3.18 Å. At a charge of +1, it has 7 S at 2.80 to 3.34 Å and 1 B at 3.26 Å, where Bi had 3 S at 2.51 to 2.69 Å and 1 B at 3.38 Å, and lies 0.8 Å off the site, and 2 S atoms have moved 1.0 to 1.1 Å off their sites, and two S have formed a bond of 2.09 Å."]}, "run_times": {"this_property": ["Our DFT code, r²SCAN single point (14 atoms, 30 k-points): 9 s on 4 vCPUs (AMD EPYC).", "Our DFT code, HSE06 single point with band energies (14 atoms, 30 k-points, bands at 5 k-points): 3.0 min on 16 vCPUs (AMD EPYC).", "Our DFT code, r²SCAN single point with band energies (14 atoms, 64 k-points, bands at 4 k-points): 15 s on 4 vCPUs (AMD EPYC).", "Our DFT code, r²SCAN DFPT Γ-point phonons, permittivity and Born charges with their ground state (14 atoms, 48 k-points, further k-points of its own for the field's response): 59 s on 16 vCPUs (AMD EPYC).", "Our DFT code, r²SCAN DFPT Γ-point phonons with their ground state (14 atoms, 192 k-points): 82 s on 16 vCPUs (AMD EPYC).", "pydefect, finite-size charge corrections, 19 runs: 3 to 8 s each on 4 vCPUs (AMD EPYC), summing to 85 s.", "Its runs, timed or not, include those on the perfect crystal, and the semilocal search for the defect's structures."]}}